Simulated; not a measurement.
{"property": "adsorption energy", "adsorbate": "W(CO)6", "adsorbate_name": "hexacarbonyltungsten", "adsorbate_formula": "C6O6W", "surface": "bare Ir(111)", "series": ["Adsorption of the metal carbonyls on bare Ir(111), changing the metal", "Adsorption of compounds of W on bare Ir(111), changing the ligands", "Adsorption of W(CO)6 on the close-packed faces of bare metals, changing the metal"], "definition": "The energy of the slab with one adsorbate, less those of the relaxed clean slab and the free adsorbate, so that a negative one means binding. It has no zero-point, thermal or spin–orbit term.", "method": "Plane-wave PAW DFT, with a dipole correction and Gaussian smearing of 0.2 eV, extrapolated to none. r²SCAN+rVV10 relaxed the slabs at a cutoff of 570 eV with a shifted 2×2 mesh, and their energies are single points with a shifted 3×3 mesh. rev-vdW-DF2 and vdW-DF2 each relaxed the lowest structure and its references again, with no search of its own (so a looser form may be lower in it) and with the slab scaled to its own lattice, at 510 eV (570 for vdW-DF2). The free adsorbate is in a box, at Γ with 0.01 eV of smearing, relaxed from a conformer that the learned potential OrbMol chose. The DFT code's cutoffs are the middle of a smooth edge, and its single points have its search for lower electronic states. The slab's runs have no spin, and that with the adsorbate was tested for a magnetic state.", "slab": "The slab was cut from the bulk crystal, with 4 atomic layers. The lowest 2 are held at the bulk's places. Its cell has 64 Ir, and one adsorbate on one side, which is 0.98 per nm².", "search": "The learned potential PET-MAD with D3 and another learned potential proposed poses from 240 starts and 64 further moves. DFT took a few steps in 13 trials, and went on to relax 5. The search was for the whole molecule, and didn't look for its reactions, whose products may lie much lower. Starts were put in contact, so a barrier may lie between the gas and a structure here.", "known_errors": "Against 16 measured energies of NH₃ and small organic molecules on Cu, Ag, Au and Pt, r²SCAN+rVV10 failed our check. It missed them by 0.22 eV on average (31% of their mean), always binding too strongly, and changes between like cases by 0.22 eV (42%). The other methods' errors in the energies were 11% in rev-vdW-DF2, 34% in vdW-DF2 and 55% in RPBE (4 cases). None of those adsorbates had W. Against the RPA on its own structures, on Cu, Ru, Mo and TiN, r²SCAN+rVV10 bound molecules more strongly by 0.42 eV on average (44%, in 38 cases), and atoms and radicals by 0.45 eV (12%, in 17). rev-vdW-DF2 did so by 21% and 13%. In 70 random cases, two searches that were at least as thorough as this one differed by over 0.05 eV in five (by up to 1.2 eV, or about 50%), and in a sixth only one of them found a minimum with the molecule whole. So a lower structure is missed in a few per cent or more. In 25 cases, 1.3 to 2 times the area moved the energy by 0.02 eV on average (1%), and 0.19 at most. On ten metallic faces two more held layers moved CO's and O's energies by 0.06 eV on average (2%), and by 0.13 at most. ", "adsorption_energy_eV": {"r²SCAN+rVV10": -2.04, "rev-vdW-DF2": -1.52, "vdW-DF2": null}, "why_null": {"vdW-DF2": "It didn't keep this form in that functional. It is split into C4O4W (bonded to the surface's Ir) and 2 × CO (bonded to the surface's Ir). Within the adsorbate 2 W–C bonds opened."}, "lower_product_from_another_start": {"about": "So in r²SCAN+rVV10 the whole adsorbate is at best metastable. The barrier to this wasn't calculated and may be high, and other products may lie lower.", "binding": "It is split into C4O4W (bonded to the surface's Ir) and 2 × CO (bonded to the surface's Ir). Within the adsorbate 2 W–C bonds opened.", "energy_from_the_same_zero_eV": {"r²SCAN+rVV10": -4.63, "rev-vdW-DF2": -3.88}}, "log10_of_the_desorption_rate_per_s": {"about": "Only an estimate, which takes the binding energy for the barrier. Its prefactor of 1e16 per second is assumed, and could be off by two or three powers of ten. Each 0.1 eV of error in the energy is about another, and r²SCAN+rVV10 mostly binds too strongly, so the true rate is probably higher, and may lie outside the range. A reaction may come first.", "150 °C": {"r²SCAN+rVV10": -8, "range_over_the_functionals": [-8, -2]}, "300 °C": {"r²SCAN+rVV10": -2, "range_over_the_functionals": [-2, 3]}}, "in_r²SCAN+rVV10": {"geometry": {"about": "A bond here is a distance within 0.4 Å of the sum of two covalent radii, or 0.3 Å with H.", "binding": "2 of its C are each bonded to 1 Ir of the surface; 2 of its O are each bonded to 1 Ir of the surface.", "bonds_to_the_surface": {"adsorbate C (which had bonds to 1 O and 1 W) to surface Ir": {"ang": [1.94, 1.95], "bond_index_ICOBI": [0.78, 0.77]}, "adsorbate O (which had bonds to 1 C) to surface Ir": {"ang": [2.22, 2.23], "bond_index_ICOBI": [0.24, 0.24]}}, "height_of_its_lowest_C_over_the_outermost_Ir_ang": 1.87, "its_most_changed_bonds_free_and_adsorbed_ang": {"W–C": [[2.048, 2.175], [2.048, 2.173], [2.048, 2.013], [2.048, 2.014]], "C–O": [[1.142, 1.224], [1.142, 1.222], [1.142, 1.144], [1.142, 1.143]]}, "largest_move_in_the_slab_but_for_H_ang": {"Ir": 0.22}, "shortest_distance_to_its_periodic_images_ang": 5.01}, "parts_of_the_energy_eV": {"straining_the_slab": 0.59, "straining_the_adsorbate": 2.19, "between_its_periodic_images_without_the_slab": -0.01, "joining_the_two_in_those_shapes": -4.81}, "rVV10's_term_within_the_whole_eV": -1.01, "bader_charges_e": {"net_on_the_adsorbate's_atoms": -0.44, "at_its_closest_bonds_before_and_after": {"adsorbate C (which had bonds to 1 O and 1 W)": [0.9, 0.58], "adsorbate O (which had bonds to 1 C)": [-1.17, -1.14], "surface Ir": [-0.07, -0.03]}}, "dipole_of_the_free_adsorbate_debye": 0.0, "work_function_clean_and_covered_eV": [5.63, 5.33], "d_band_centre_of_the_clean_site_from_the_fermi_level_eV": {"Ir": -2.32}, "structure": {"about": "In Å, from the slab's nearest atom, with z along the outward normal.", "cell_ang": [[10.844, 0.0, 0.0], [-5.422, 9.391, 0.0], [0.0, 0.0, 28.0]], "adsorbate": ["W 1.43 -0.04 2.61", "C 0.14 -0.26 4.15", "O -0.58 -0.35 5.02", "C -0.35 -0.90 1.69", "O -1.12 -1.81 1.95", "C 1.96 -2.04 2.78", "O 2.24 -3.09 3.11", "C 0.87 1.93 2.85", "O 0.57 2.98 3.20", "C 2.78 0.11 4.10", "O 3.54 0.17 4.94", "C 3.14 0.91 1.67", "O 3.90 1.83 1.95"], "nearest_atoms_of_the_slab": ["Ir 0.00 0.00 0.00", "Ir 2.79 0.03 -0.03", "Ir -1.34 -2.38 -0.19", "Ir 4.17 2.39 -0.19", "Ir 1.35 2.38 -0.21", "Ir 1.47 -2.37 -0.21", "Ir -2.70 0.04 -0.23", "Ir 5.52 -0.01 -0.24", "Ir -4.03 -2.35 -0.22", "Ir 6.85 2.37 -0.22", "Ir 4.14 -2.35 -0.22", "Ir 2.77 -4.69 -0.22", "Ir 2.75 4.71 -0.22", "Ir -1.32 2.38 -0.21", "Ir 0.07 -4.69 -0.22", "Ir 0.06 4.71 -0.22"]}}, "as_the_other_functionals_relaxed_it": {"rev-vdW-DF2": {"lattice_longer_by_percent": 0.6, "bond_from_its_C_to_Ir_ang": 1.96}}, "orbital_levels_from_the_vacuum_eV": {"about": "An empty level within 1.2 eV of the vacuum is left out.", "r²SCAN+rVV10": {"free_adsorbate": {"highest_filled": -6.6, "lowest_empty": -2.74}}}, "runs_below": "They are those on the slab with its adsorbate, and any that ran out of memory. The references' had like inputs, and are left out with their warnings. The first steps were stopped after six on purpose, which the DFT code can call a failure.", "run_times": ["relaxations with a learned potential, and not DFT (77 atoms): 70 s on one shared H100.", "search for poses with the learned potential PET-MAD-S 1.6.0 and D3 (77 atoms): 1,100 s on 16 vCPUs (AMD EPYC).", "r²SCAN+rVV10 first steps from several poses in the DFT code, 4 runs (77 atoms): 387 to 1,047 s each on 8 vCPUs (AMD EPYC).", "r²SCAN+rVV10 relaxation, 5 runs (77 atoms): 373 to 1,717 s each on 8 vCPUs (AMD EPYC, Intel Xeon).", "r²SCAN+rVV10 single point (77 atoms): 1,379 s on 16 vCPUs (Intel Xeon).", "r²SCAN+rVV10 single point (77 atoms): 624 s on 8 vCPUs (Intel Xeon).", "rev-vdW-DF2 relaxation, 2 runs (77 atoms): 458 to 617 s each on 8 vCPUs (Intel Xeon).", "rev-vdW-DF2 single point, 2 runs (77 atoms): 145 to 481 s each on 8 vCPUs (AMD EPYC, Intel Xeon).", "vdW-DF2 relaxation, 2 runs (77 atoms): 844 to 1,143 s each on 8 vCPUs (AMD EPYC, Intel Xeon).", "vdW-DF2 single point, 2 runs (77 atoms): 164 to 583 s each on 8 vCPUs (AMD EPYC, Intel Xeon)."]}